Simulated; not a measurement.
{"series": "surface segregation, as the face changes (dopant: B; its sublattice: cation sites; crystal: GaAs; cover: none)", "what_changes": "the face", "about": "These values are gathered from the members' own records, and the series may have further members that aren't given here. A pair of members is compared in the methods that have both. The methods disagree on it if two put it in opposite orders, each by more than any stated margin, and it's otherwise too close to tell if one is within that margin. Signs are counted likewise. A percentage is null where the mean size is within the margin. Agreement between methods doesn't show that they're right.", "quantities": [{"quantity": "the segregation energy from a deep layer to the lowest site in the outermost layer of the atoms that it replaces, with any cover left in place, in eV", "methods_and_checks": ["Plane-wave PAW DFT on slabs in the DFT code, with no zero-point terms. The structures were relaxed with r²SCAN+rVV10, and any other method is a single point on those. This sort of step missed our check against measurements. Against 6 measured segregation enthalpies on Si(001) and Ge(001), r²SCAN+rVV10 was off by 0.29 eV on average (53% of their mean size), and too low in 4. On the same structures the error was 0.30 eV (53%) in HSE06-D3(BJ), 0.26 eV (47%) in rev-vdW-DF2, 0.28 eV (51%) in RPBE. Of 9 differences over 0.3 eV between those cases, r²SCAN+rVV10 had the right sign in 8, and was off by 0.39 eV (72%) on average. The references are all one laboratory's, from growth that may not have reached equilibrium, and no compound was checked. RPBE has no dispersion term, so can put a state that dispersion binds, as it does a large adsorbed molecule, far too high. The methods' agreement is therefore also counted without it. "], "members": [{"member": "(001)-c(4×4)β", "r²SCAN+rVV10": -0.77, "HSE06-D3(BJ)": -0.85, "rev-vdW-DF2": -0.7, "RPBE": -0.72, "ωB97M-V": -0.89}, {"member": "(001)-β2(2×4)", "r²SCAN+rVV10": -0.09, "HSE06-D3(BJ)": -0.05, "rev-vdW-DF2": -0.01, "RPBE": -0.03, "ωB97M-V": -0.04}, {"member": "(110)", "r²SCAN+rVV10": -0.1, "HSE06-D3(BJ)": -0.08, "rev-vdW-DF2": 0.02, "RPBE": 0.02, "ωB97M-V": -0.05}, {"member": "(111)A-2×2", "r²SCAN+rVV10": -0.05, "HSE06-D3(BJ)": 0.0, "rev-vdW-DF2": 0.05, "RPBE": -0.01, "ωB97M-V": 0.0}, {"member": "(111)B-2×2", "r²SCAN+rVV10": -0.52, "HSE06-D3(BJ)": -0.56, "rev-vdW-DF2": -0.45, "RPBE": -0.49, "ωB97M-V": -0.56}], "agreement": {"margin": 0.03, "all methods but RPBE": {"on_each_member's_sign": {"agree": 2, "disagree": 1, "too_close_to_tell": 2}, "on_each_pair's_order": {"agree": 8, "disagree": 0, "too_close_to_tell": 2}}, "all methods": {"on_each_member's_sign": {"agree": 2, "disagree": 1, "too_close_to_tell": 2}, "on_each_pair's_order": {"agree": 7, "disagree": 0, "too_close_to_tell": 3}}, "HSE06-D3(BJ) against r²SCAN+rVV10": {"on_each_member's_sign": {"agree": 4, "disagree": 0, "too_close_to_tell": 1}, "on_each_pair's_order": {"agree": 9, "disagree": 0, "too_close_to_tell": 1}, "mean_difference": -0.002, "mean_absolute_difference_as_percent_of_the_mean_size": 15.0, "mean_absolute_difference_in_changes_between_members_as_percent_of_their_mean_size": 18.2}, "rev-vdW-DF2 against r²SCAN+rVV10": {"on_each_member's_sign": {"agree": 2, "disagree": 1, "too_close_to_tell": 2}, "on_each_pair's_order": {"agree": 8, "disagree": 0, "too_close_to_tell": 2}, "mean_difference": 0.088, "mean_absolute_difference_as_percent_of_the_mean_size": 28.8, "mean_absolute_difference_in_changes_between_members_as_percent_of_their_mean_size": 7.0}, "ωB97M-V against r²SCAN+rVV10": {"on_each_member's_sign": {"agree": 4, "disagree": 0, "too_close_to_tell": 1}, "on_each_pair's_order": {"agree": 9, "disagree": 0, "too_close_to_tell": 1}, "mean_difference": -0.002, "mean_absolute_difference_as_percent_of_the_mean_size": 20.3, "mean_absolute_difference_in_changes_between_members_as_percent_of_their_mean_size": 23.0}, "RPBE against r²SCAN+rVV10": {"on_each_member's_sign": {"agree": 2, "disagree": 0, "too_close_to_tell": 3}, "on_each_pair's_order": {"agree": 7, "disagree": 0, "too_close_to_tell": 3}, "mean_difference": 0.06, "mean_absolute_difference_as_percent_of_the_mean_size": 19.6, "mean_absolute_difference_in_changes_between_members_as_percent_of_their_mean_size": 10.7}}}, {"quantity": "the segregation energy from a deep layer to the lowest site in the second outermost layer of the atoms that it replaces, with any cover left in place, in eV", "methods_and_checks": ["Plane-wave PAW DFT on slabs in the DFT code, with no zero-point terms. The structures were relaxed with r²SCAN+rVV10, and any other method is a single point on those. This sort of step missed our check against measurements. Against 6 measured segregation enthalpies on Si(001) and Ge(001), r²SCAN+rVV10 was off by 0.29 eV on average (53% of their mean size), and too low in 4. On the same structures the error was 0.30 eV (53%) in HSE06-D3(BJ), 0.26 eV (47%) in rev-vdW-DF2, 0.28 eV (51%) in RPBE. Of 9 differences over 0.3 eV between those cases, r²SCAN+rVV10 had the right sign in 8, and was off by 0.39 eV (72%) on average. The references are all one laboratory's, from growth that may not have reached equilibrium, and no compound was checked. RPBE has no dispersion term, so can put a state that dispersion binds, as it does a large adsorbed molecule, far too high. The methods' agreement is therefore also counted without it. "], "members": [{"member": "(001)-c(4×4)β", "r²SCAN+rVV10": -0.07, "HSE06-D3(BJ)": -0.08, "rev-vdW-DF2": -0.07, "RPBE": -0.08, "ωB97M-V": -0.08}, {"member": "(001)-β2(2×4)", "r²SCAN+rVV10": -0.07, "HSE06-D3(BJ)": -0.09, "rev-vdW-DF2": -0.09, "RPBE": -0.11, "ωB97M-V": -0.08}, {"member": "(110)", "r²SCAN+rVV10": -0.09, "HSE06-D3(BJ)": -0.13, "rev-vdW-DF2": -0.07, "RPBE": -0.05, "ωB97M-V": -0.11}, {"member": "(111)A-2×2", "r²SCAN+rVV10": -0.12, "HSE06-D3(BJ)": -0.14, "rev-vdW-DF2": -0.14, "RPBE": -0.17, "ωB97M-V": -0.12}, {"member": "(111)B-2×2", "r²SCAN+rVV10": 0.12, "HSE06-D3(BJ)": 0.13, "rev-vdW-DF2": 0.1, "RPBE": 0.09, "ωB97M-V": 0.14}], "agreement": {"margin": 0.03, "all methods but RPBE": {"on_each_member's_sign": {"agree": 5, "disagree": 0}, "on_each_pair's_order": {"agree": 6, "disagree": 0, "too_close_to_tell": 4}}, "all methods": {"on_each_member's_sign": {"agree": 5, "disagree": 0}, "on_each_pair's_order": {"agree": 6, "disagree": 1, "too_close_to_tell": 3}}, "HSE06-D3(BJ) against r²SCAN+rVV10": {"on_each_member's_sign": {"agree": 5, "disagree": 0}, "on_each_pair's_order": {"agree": 6, "disagree": 0, "too_close_to_tell": 4}, "mean_difference": -0.016, "mean_absolute_difference_as_percent_of_the_mean_size": 21.3, "mean_absolute_difference_in_changes_between_members_as_percent_of_their_mean_size": 22.0}, "rev-vdW-DF2 against r²SCAN+rVV10": {"on_each_member's_sign": {"agree": 5, "disagree": 0}, "on_each_pair's_order": {"agree": 6, "disagree": 0, "too_close_to_tell": 4}, "mean_difference": -0.008, "mean_absolute_difference_as_percent_of_the_mean_size": 17.0, "mean_absolute_difference_in_changes_between_members_as_percent_of_their_mean_size": 20.0}, "ωB97M-V against r²SCAN+rVV10": {"on_each_member's_sign": {"agree": 5, "disagree": 0}, "on_each_pair's_order": {"agree": 6, "disagree": 0, "too_close_to_tell": 4}, "mean_difference": -0.004, "mean_absolute_difference_as_percent_of_the_mean_size": 12.8, "mean_absolute_difference_in_changes_between_members_as_percent_of_their_mean_size": 18.0}, "RPBE against r²SCAN+rVV10": {"on_each_member's_sign": {"agree": 5, "disagree": 0}, "on_each_pair's_order": {"agree": 6, "disagree": 0, "too_close_to_tell": 4}, "mean_difference": -0.018, "mean_absolute_difference_as_percent_of_the_mean_size": 36.2, "mean_absolute_difference_in_changes_between_members_as_percent_of_their_mean_size": 42.0}}}]}